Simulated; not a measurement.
{"formula": "Cu3PSe4", "space_group": "Pmn2_1", "property": "dielectric response", "method": {"name": "r²SCAN perturbation theory, at 0 K", "program": "dft"}, "notes": ["In our tests on crystals that have gaps under 1.5 eV and no Pb or Bi, the electronic permittivity was up to 40% off.", "Our six compounds of Cu had electronic permittivities 15 to 38% too high.", "The indices and the reflectance, at normal incidence, hold well below the gap and above the vibrations, and the polarisability is by Clausius and Mossotti's relation. A single permittivity is a mean over directions, and the single index and the reflectance follow from the mean electronic permittivity. The principal indices are listed lowest first, and the birefringence is their spread.", "Tensors have x along a and y in the plane of a and b, and a Born tensor is that of the atom at its site's listed position, with a row for each direction of the field. An element's sites are numbered in the structure's order.", "The listed frequencies are harmonic, at Γ and transverse, with each degenerate set given once. Stability away from Γ wasn't calculated.", "The static permittivity is for a cell that keeps its shape, so it leaves out any part from a piezoelectric strain.", "The remaining notes are on the crystal's structure and ground state.", "r²SCAN puts Cu's and Ag's filled d levels too high, so such a compound's gap is typically 0.6 to 1.1 eV too narrow, and can close."], "caution": "Some of these results are doubtful; see the notes after them.", "structure": {"cell": {"a": 7.675, "b": 6.668, "c": 6.377}, "sites": [["Cu", "2a", 0, 0.1539, 0], ["Cu", "4b", 0.2465, 0.3242, 0.4897], ["P", "2a", 0, 0.8275, 0.4989], ["Se", "2a", 0, 0.1453, 0.623], ["Se", "2a", 0, 0.8214, 0.1423], ["Se", "4b", 0.2427, 0.6639, 0.6168]], "relaxed_in": "r²SCAN", "starting_structure": "a measured one from the Crystallography Open Database"}, "values": {"static_permittivity": 13.8, "electronic_permittivity": 12.5, "ionic_permittivity": 1.27, "refractive_index": 3.54, "principal_refractive_indices": [3.485, 3.561, 3.564], "birefringence": 0.079, "reflectance_below_the_gap": 0.313, "electronic_polarisability_Å3_per_formula_unit": 30.9, "static_permittivity_tensor": [[14.5, 0, 0], [0, 13.7, 0], [0, 0, 13.2]], "electronic_permittivity_tensor": [[12.7, 0, 0], [0, 12.7, 0], [0, 0, 12.1]], "born_charges_e": [{"site": "Cu1", "mean": 0.79, "tensor": [[0.9, 0, 0], [0, 0.63, -0.04], [0, 0.21, 0.84]]}, {"site": "Cu2", "mean": 0.76, "tensor": [[0.73, 0.24, 0.21], [-0.17, 0.83, -0.03], [-0.19, 0.14, 0.72]]}, {"site": "P", "mean": 2.08, "tensor": [[2.28, 0, 0], [0, 1.73, 0.17], [0, 0.13, 2.25]]}, {"site": "Se1", "mean": -1.06, "tensor": [[-0.37, 0, 0], [0, -1.7, -0.52], [0, -0.28, -1.11]]}, {"site": "Se2", "mean": -1.0, "tensor": [[-0.52, 0, 0], [0, -1.06, -0.17], [0, -0.08, -1.43]]}, {"site": "Se3", "mean": -1.17, "tensor": [[-1.87, 0.46, -0.29], [0.41, -0.63, 0.16], [-0.13, -0.03, -1.0]]}], "infrared_active_frequencies_cm-1": [57, 59, 66, 67, 67, 89, 93, 99, 100, 108, 135, 138, 138, 151, 157, 165, 172, 175, 180, 182, 185, 186, 193, 197, 199, 199, 201, 209, 210, 222, 341, 349, 356, 365, 377], "permittivity_that_each_adds": [0.0, 0.0, 0.0, 0.0, 0.1, 0.0, 0.0, 0.0, 0.1, 0.02, 0.0, 0.18, 0.14, 0.02, 0.0, 0.02, 0.0, 0.0, 0.0, 0.0, 0.01, 0.01, 0.03, 0.01, 0.0, 0.09, 0.01, 0.01, 0.0, 0.0, 0.22, 0.17, 0.0, 0.07, 0.04], "other_optical_frequencies_cm-1": [49, 56, 70, 84, 126, 169, 185, 203, 214, 347], "highest_polar_longitudinal_frequency_cm-1": 379}, "ground_state": {"method": "r²SCAN", "program": "dft", "energy_above_hull_meV_per_atom": 0, "magnetic_order": "none"}, "notes_on_the_results": {"notes": ["The k-mesh may be coarse for the vibrations. It wasn't refined further, since a small error in their forces would change the static permittivity by under 4%.", "The least direct gap is only 0.34 eV in r²SCAN, whose gaps are usually too narrow, so the electronic permittivity and the figures that follow from it may be too large. In our tests r²SCAN's ε∞ was 7% above measurement in GaAs, but 29% in Cu₂O, whose band edge has d states.", "Of the 1.27 that the ions add to the mean permittivity, 0.22 comes from the vibration at 341 cm⁻¹ (kinetic energy 84% P and 15% Se), 0.18 from that at 138 cm⁻¹ (53% Se and 41% Cu) and 0.17 from that at 349 cm⁻¹ (84% P and 16% Se). The lowest vibration that adds 0.1 or more is at 100 cm⁻¹ (52% Cu and 41% Se), and adds 0.10. The polar vibrations' mean frequency, weighted by what each adds and taken over inverse squares, is 143 cm⁻¹.", "The lowest optical vibration's kinetic energy is 55% Cu and 45% Se, and the highest one's 86% P and 13% Se."], "on_the_method": {"known_error": "In our tests against measurements, in r²SCAN, electronic permittivities over 5, in transition metals' compounds, were typically 16% too high (12 crystals), and static ones under 20 in those compounds were 13% off (10, mostly measured at room temperature)."}}, "run_times": {"this_property": ["r²SCAN DFPT Γ-point phonons, permittivity and Born charges with their ground state (16 atoms, 120 k-points, further k-points of its own for the field's response): 7.2 min on 16 vCPUs (AMD EPYC)."]}}